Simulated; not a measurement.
{"formula": "La4FeSb2Se10", "space_group": "Pbcm", "property": "a calculation that gave no result", "of": "relaxed structure and ground state", "method": {"name": "HSEsol", "program": "dft", "in_general": "The crystal is relaxed with density functional theory in a plane-wave PAW code, using HSEsol, a hybrid of PBEsol with a quarter of exact exchange at short range, with spin. DFT starts from a learned potential's guess (PET-MAD or PET-OMat) where that lies near the starting structure, and from the starting structure too where the guess goes far. A few collinear magnetic orders are tried wherever a moment survives, and the relaxation keeps the starting symmetry unless such an order lowers it. All this is at 0 K, for perfectly ordered crystals, without zero-point energy, spin–orbit coupling, a Hubbard U or long-range dispersion forces. Here r²SCAN relaxes each crystal first and searches its magnetic orders. HSEsol then relaxes it again on a coarser k-mesh, and its energy is corrected to the usual mesh by the change that r²SCAN shows between the two. In HSE06, where we tested it, that leaves an error of about 2 meV per atom in an insulator, and up to 20 in a metal. Where both functionals give a crystal no moments and a gap of over 0.15 eV, and r²SCAN shows that the coarser mesh displaces its structure, that is corrected in the same way."}, "notes": ["Its times may leave out other runs that it had begun."], "structure": {"relaxed_in": null, "starting_structure": "a measured one from the Crystallography Open Database", "before_relaxation": {"space_group": "Pbcm", "cell": {"a": 15.596, "b": 7.869, "c": 13.96}, "sites": [["La", "4c", 0.1208, 0.25, 0], ["La", "4c", 0.6236, 0.25, 0], ["La", "4d", 0.188, 0.6262, 0.25], ["La", "4d", 0.4354, 0.371, 0.25], ["Fe", "4c", 0.3764, 0.25, 0], ["Sb", "4d", 0.034, 0.9507, 0.25], ["Sb", "4d", 0.2842, 0.0493, 0.25], ["Se", "4d", 0.1292, 0.2439, 0.25], ["Se", "4d", 0.3706, 0.7579, 0.25], ["Se", "8e", 0.0444, 0.5813, 0.1029], ["Se", "8e", 0.207, 0.5836, 0.6026], ["Se", "8e", 0.2885, 0.0756, 0.6027], ["Se", "8e", 0.4652, 0.0824, 0.1061]]}}, "notes_on_the_results": {"notes": ["It was stopped before it finished."]}, "run_times": {"this_calculation": ["The learned potential PET-OMat, first guess at the structure, which DFT may not use (68 atoms): 9 s on 4 vCPUs (AMD EPYC).", "r²SCAN single point, 10 runs (68 atoms): from 41 s (8 k-points, light settings) to 4.9 min (32 k-points, spin-polarised) on 16 vCPUs, summing to 23 min.", "r²SCAN relaxation (68 atoms, 24 k-points, spin-polarised, 9 steps): 19 min on 16 vCPUs (Intel Xeon).", "HSEsol single point, 4 runs (68 atoms, 2 k-points, spin-polarised): 69 min to 2.7 h each on 32 vCPUs, summing to 6.9 h.", "PBEsol+U single point, 4 runs (68 atoms, 2 k-points, spin-polarised): 57 s to 2.2 min each on 4 vCPUs (AMD EPYC), summing to 6.4 min.", "PBEsol+U search for the lowest filling of the orbitals, 2 runs (68 atoms, 2 k-points, spin-polarised, light settings): 7.2 to 30 min each on 16 vCPUs (AMD EPYC).", "HSEsol relaxation, unfinished (68 atoms, 2 k-points, spin-polarised): 10 h on 32 vCPUs (Intel Xeon).", "Together these used 562 vCPU-hours."]}}